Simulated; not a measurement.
{"formula": "TaNbCo2Sn2", "space_group": "Pm", "property": "spin–orbit splittings at the band edges", "method": {"name": "r²SCAN with spin–orbit coupling", "program": "dft", "known_error": "In our tests on 11 semiconductors with no atom heavier than tellurium, r²SCAN's split-off energies were typically 5% under the measured ones (in Carrier and Wei, arXiv:cond-mat/0403409), while its gaps are usually too narrow, and its spin splittings have had only one test against measurement (Sakano et al., arXiv:1205.3005)."}, "notes": ["The bands, and so the gap, were made self-consistent with spin–orbit coupling, with no atom moved.", "Coordinates of k are in the reciprocal axes of the conventional cell.", "The remaining notes are on the crystal's structure and ground state.", "In an intermetallic compound, boride, carbide or silicide of a transition metal, the gap in r²SCAN can be too wide as well as too narrow."], "values": {"r²SCAN_gap_without_the_coupling_eV": 1.18, "r²SCAN_gap_with_the_coupling_eV": 1.15, "valence_top_at": "zone-boundary point k = (0, 0, 0.5)", "conduction_bottom_at": "zone-boundary point k = (0, 0.5, 0.5)", "valence_spin_splitting_meV": 0, "valence_spin_splitting_coefficient_α_eV_Å": 0.09, "conduction_spin_splitting_meV": 0, "conduction_spin_splitting_coefficient_α_eV_Å": "under 0.05"}, "structure": {"cell": {"a": 8.379, "b": 4.19, "c": 12.569, "beta": 109.47}, "sites": [["Ta", "1a", 0, 0, 0], ["Ta", "1a", 0.2498, 0, 0.4998], ["Ta", "1a", 0.4998, 0, -0.0001], ["Ta", "1b", 0.6249, 0.5, 0.7498], ["Nb", "1a", 0.75, 0, 0.4999], ["Nb", "1b", 0.1249, 0.5, 0.7499], ["Nb", "1b", 0.3751, 0.5, 0.25], ["Nb", "1b", 0.8748, 0.5, 0.2499], ["Co", "1a", 0.1877, 0, 0.8754], ["Co", "1a", 0.437, 0, 0.3752], ["Co", "1a", 0.6873, 0, 0.8749], ["Co", "1a", 0.9381, 0, 0.3751], ["Co", "1b", 0.062, 0.5, 0.1243], ["Co", "1b", 0.3129, 0.5, 0.6248], ["Co", "1b", 0.5622, 0.5, 0.1243], ["Co", "1b", 0.812, 0.5, 0.6252], ["Sn", "1a", 0.1248, 0, 0.2497], ["Sn", "1a", 0.3753, 0, 0.7499], ["Sn", "1a", 0.6248, 0, 0.2497], ["Sn", "1a", 0.8748, 0, 0.7503], ["Sn", "1b", 0.0004, 0.5, 0.5001], ["Sn", "1b", 0.2499, 0.5, 0.9999], ["Sn", "1b", 0.4997, 0.5, 0.5001], ["Sn", "1b", 0.7497, 0.5, 0.9995]], "relaxed_in": "r²SCAN", "starting_structure": "a calculated one from the Open Quantum Materials Database"}, "ground_state": {"method": "r²SCAN", "program": "dft", "energy_above_hull_meV_per_atom": 0, "magnetic_order": "none"}, "notes_on_the_results": {"notes": ["Without the coupling, neither edge is a threefold level that lies clear of the other bands, so no split-off energy is given.", "Spins at the valence edge: the band's two branches lie within 1 meV of each other. Near the zone-boundary point k = (0, 0, 0.5) they part by 2αk, with a linear coefficient α of 0.09 eV Å along [0 1 0], under 0.05 roughly along [1 0 0], and next to nothing at right angles to both. The spins keep mostly to one axis, roughly along [1 0 0]. Their component along it makes up 96% of their squared length, with each direction of k weighted by its splitting squared. But the spin–orbit field that splits the branches keeps less to one axis than the spins do, since they follow it more fully along some axes than along others. The field's share, which is the largest α² over the sum of α² along α's three principal axes, is 84%, and counts as the overall share. Rashba's pattern makes up 32% of the spins' squared length, with the same weights.", "Spins at the conduction edge: the band's two branches lie within 1 meV of each other. Near the zone-boundary point k = (0, 0.5, 0.5) they have no splitting that is linear in k, or one with a coefficient under 0.05 eV Å. The fit gives about 0.017, which is too small to be resolved here."]}, "run_times": {"this_property": ["r²SCAN+SOC single point with band energies (24 atoms, 24 k-points, with a search for the band edges over many further k-points): 3.9 min on 16 vCPUs (AMD EPYC)."]}}